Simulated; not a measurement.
{"formula": "TaNb2O6", "space_group": "P4_2/mnm", "property": "pair of antisites", "of": {"defect": "Nb and Ta on each other's sites", "charge": 0}, "method": {"name": "r²SCAN supercell, relaxed in a fixed cell", "program": "dft", "known_error": "It wasn't checked against measurement; in our tests larger cells changed it by up to 0.52 eV, and may change it by more where the two atoms aren't neighbours or leave their sites."}, "notes": ["Two nearby atoms of unlike elements, from among Nb and Ta, were exchanged in a supercell of 72 atoms that repeats every 9.8 Å, and all atoms were relaxed in the fixed cell.", "The values leave out spin–orbit coupling."], "values": {"energy_to_exchange_two_nearby_atoms_eV": -0.28}, "structure": {"cell": {"a": 4.923, "c": 8.823}, "sites": [["Ta", "2a", 0, 0, 0], ["Nb", "4e", 0, 0, 0.3492], ["O", "4f", 0.2798, 0.2798, 0], ["O", "8j", 0.2983, 0.2983, 0.3363]], "relaxed_in": "r²SCAN", "starting_structure": "a calculated one from the Alexandria database"}, "ground_state": {"method": "r²SCAN", "program": "dft", "energy_above_hull_meV_per_atom": 37, "magnetic_order": "none"}, "notes_on_the_results": {"notes": ["The pair is Nb–Ta (3.08 Å), whose exchange takes −0.28 eV. Since that is below zero, the crystal is lower with some atoms exchanged than in this order.", "The mean distance to the atoms that were nearest to each site goes from 2.09 to 2.04 Å with Ta on Nb's site (6 O) and from 1.99 to 2.09 Å with Nb on Ta's site (6 O, which end at 1.94 to 2.21 Å). The distances that shorten by 0.4 Å or more, to under 3.6 Å, are 2 Nb–Ta from 3.08 to 2.66 Å.", "It has a net moment of 0.77 μB.", "The final run's finer k-points raised the swap's energy by 0.10 eV, which is included. One Ta lies 5.7 Å away, about as far as the supercell reaches, yet its bond to one O, which is 5.7 Å from the defect, goes from 2.04 to 2.17 Å. So the distortion may be that of the defect and its copies together, and a lone one's may differ. A learned potential (PET-OMat) gave DFT its first guess. It also pushed the atoms around this pair to look for other minima, and the lowest that it reached in that way led DFT to the form that counts. Also relaxed: the same pair from its first guess, 0.16 eV higher. That comparison is only on the relaxation's coarser k-points."]}, "run_times": {"this_property": ["The learned potential PET-OMat, relaxations of a supercell with an antisite pair (72 atoms, 1 defect position): 93 s on 16 vCPUs (Intel Xeon).", "r²SCAN relaxation in a fixed cell, 2 runs (72 atoms, 16 k-points): 71 s (8 steps) and 85 s (10 steps) on 4 vCPUs (Intel Xeon).", "r²SCAN relaxation in a fixed cell, 4 runs (72 atoms, 16 k-points, spin-polarised): from 48 s (6 steps) to 2.0 min (7 steps) on 16 vCPUs, summing to 5.6 min.", "r²SCAN relaxation in a fixed cell (72 atoms, 16 k-points, 9 steps): 6 s on one H100 GPU.", "r²SCAN single point, 7 runs: from 8 s (18 atoms, 64 k-points) to 14 min (72 atoms, 16 k-points, spin-polarised) on 4 vCPUs, summing to 27 min.", "r²SCAN single point, 2 runs (72 atoms, 16 k-points, spin-polarised): 97 s to 1.8 min each on 16 vCPUs (Intel Xeon).", "r²SCAN single point (72 atoms, 200 k-points, spin-polarised): 6.2 min on 32 vCPUs (Intel Xeon).", "r²SCAN single point (72 atoms, 200 k-points): 11 s on one H100 GPU.", "Together these used 8.1 vCPU-hours and 17 s of an H100.", "Its runs, timed or not, include those on the perfect crystal."]}}